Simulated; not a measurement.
{"formula": "Sr2RhSbO6", "space_group": "P2_1/c", "property": "a calculation that gave no result", "of": {"calculation": "the study of a defect", "settings": {"put": "Yb", "on": "Sr", "light": true}}, "method": {"name": "the study of a defect, for the crystal as relaxed in r²SCAN", "program": "VASP 6.6.1"}, "caution": "The crystal's structure or ground state is in some doubt; see the notes after the results.", "structure": {"cell": {"a": 5.649, "b": 5.61, "c": 9.743, "beta": 125.35}, "sites": [["Sr", "4e", 0.2438, 0.0292, 0.7491], ["Rh", "2a", 0, 0, 0], ["Sb", "2d", 0.5, 0, 0.5], ["O", "4e", 0.1867, 0.2125, 0.464], ["O", "4e", 0.253, 0.7211, 0.464], ["O", "4e", 0.3238, 0.0086, 0.255]], "relaxed_in": "r²SCAN", "starting_structure": "a calculated one from the Alexandria database"}, "ground_state": {"method": "r²SCAN", "program": "our DFT code", "energy_above_hull_meV_per_atom": 19, "magnetic_order": "none"}, "notes_on_the_results": {"notes": ["Its levels aren't settled, since at a charge of +2, +1, 0 and −2 a run didn't finish or didn't settle.", "The remaining notes are on the crystal's structure and ground state.", "In our tests on compounds of Rh, Ir, Pd, Pt or Au with oxygen or a halogen, so narrow a gap in r²SCAN was typically 45 to 65% narrower than HSE06's, which may itself be too wide."]}, "run_times": {"this_calculation": ["Our DFT code, r²SCAN single point (20 atoms, 36 k-points): 11 s on 4 vCPUs (Intel Xeon).", "Our DFT code, HSE06 single point with band energies (20 atoms, 75 k-points, bands at 1 k-point): 3.1 min on 16 vCPUs (Intel Xeon).", "Our DFT code, r²SCAN single point with band energies (20 atoms, 80 k-points, bands at 4 k-points): 16 s on 4 vCPUs (Intel Xeon).", "Our DFT code, r²SCAN DFPT Γ-point phonons, permittivity and Born charges with their ground state (20 atoms, 96 k-points, further k-points of its own for the field's response): 2.6 min on 16 vCPUs (Intel Xeon).", "pydefect, finite-size charge corrections, 2 runs: 2 s each on 4 vCPUs."]}}